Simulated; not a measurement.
{"material": "amorphous SiO₂/largely crystalline HfO₂ with an oxide layer of 50% Mg and 50% Ti", "family": "dipole layers between amorphous silica and largely crystalline hafnia", "design": {"dopant": "Mg", "codopant": "Ti", "share": 50}, "added_cations_1e14_per_cm2": {"Mg": 3.63, "Ti": 3.63}, "method": "Learned potentials made this structure. NEP89 quenched the two films, and PET-MAD relaxed them, and then, with every mass set to 25 u, melted the middle of the stack at 5000 K, held it at 3200 K for 4.5 ps, cooled it to 1400 K in 9 ps and then to 100 K, and relaxed it. r²SCAN at 500 eV (PAW, Γ point, dipole correction) then relaxed it for up to 12 steps, towards 0.12 eV/Å. Atoms tagged 0 stayed where the potentials put them, and those tagged 2 moved as one body. The undoped stacks' and crystalline oxides' values were calculated beforehand in the DFT code, with the same PAW files. A threshold shift is the vacuum step of a blank, which is the same stack with a layer of HfO₂, less this stack's.", "check_against_measurements": "This method missed its check: for six elements, differences between mean shifts were 0.32 V off, where 0.25 was allowed and predicting no change gives 0.44. That supports a large change's direction, and not its size. The other quantities are unchecked. Measured with Ti alone, in other stacks: about +0.25 V for 1 nm of its oxide (Maeng et al., Applied Physics Letters 96, 082905, 2010).", "limits": "There is no silicon channel, gate metal or fixed charge, and the layer was put at the interface by hand. The potentials have no explicit long-range electrostatics. PET-MAD's energies favour large dipoles more than r²SCAN's do, so it probably exaggerates differences between layers. The slab's free faces can set its gap. The melt's height is fixed by an assumed volume for each oxide, which the added thickness mostly repeats.", "note": "This is one small glass. Its step scatters from glass to glass by 0.6 to 1.2 V, depending on the layer, so only the mean of many is a prediction. A state's shares are as the DFT code divides it among the atoms, and another division would give other shares.", "zero_of_the_shifts": "The blank only adds HfO₂ to HfO₂, which should shift nothing, yet its vacuum step lies 0.26 ± 0.05 V from that of the stack with no layer, for an unknown cause. So the zero of these shifts is unsure by about that much, and those from the blank were mostly more negative than the measured ones. This layer's mean shift is negative from the blank and positive from the stack with no layer, so the calculation doesn't show which way it moves a threshold.", "threshold_shift_of_all_cells_V": {"mean": -0.203, "standard_error": 0.084, "cells": 128, "mean_from_the_stack_with_no_layer": 0.062}, "r2SCAN": {"vacuum_step_hafnia_less_silica_eV": -1.016, "slab_gap_eV": 2.948, "highest_filled_state_shares": {"Si": 0.04, "O": 0.94, "Hf": 0.0, "Ti": 0.01, "Mg": 0.01}, "lowest_empty_state_shares": {"Si": 0.01, "O": 0.19, "Hf": 0.01, "Ti": 0.79, "Mg": 0.0}, "threshold_shift_V": -0.959, "largest_force_left_eV_per_angstrom": 0.114, "dopants": {"Mg": {"effective_coordination_number": 4.03, "oxygen_bond_angstrom": 2.018, "share_of_its_oxygens_on_Si": 0.54, "share_of_its_oxygens_on_Hf": 0.46}, "Ti": {"effective_coordination_number": 4.44, "oxygen_bond_angstrom": 1.876, "share_of_its_oxygens_on_Si": 0.25, "share_of_its_oxygens_on_Hf": 0.62}}, "Si_O_Si_bridges": 43, "oxygens_on_one_Si": 10, "O_O_bonds": 0}, "structure_from_the_learned_potentials": {"cell_angstrom": [10.5, 10.5, 29.0], "elements": "Si Si O O O Si O Si Si O O Si O O Si O O O O O O Si O O Si Si Si Si O O O Si O O O O Si O Si O O O O O Si O O O Si O O Si O Si O O Si O O O Si O Si O O O O O Si O Si O O O O Hf O Hf O Hf O O Hf O Hf Hf O O Hf O O O Hf O Hf O Hf O O O Hf O Hf O Hf Hf O Hf O O O O O O O O O O O O Hf O O O O Hf Hf O O Hf O O O Hf Hf Hf O Hf O O Hf O O O Ti Mg O O O Mg Mg O O O Ti Ti Ti O O Mg O O O O", "tags": "01101100010001111011011010111101100111011111110010010011101000001100010021211111222212222112121221111122111221211121212122121212122221222111221111111111111111111111", "positions_angstrom": [[5.265, 9.789, 6.414], [7.599, 5.735, 9.496], [1.197, 7.472, 12.864], [4.364, 3.748, 6.818], [8.607, 5.08, 10.622], [5.1, 2.606, 11.962], [2.082, 4.79, 7.469], [4.171, 7.804, 8.427], [0.012, 1.104, 7.141], [5.393, 7.27, 16.07], [4.382, 6.175, 8.146], [0.307, 8.926, 6.149], [2.952, 1.602, 7.624], [9.593, 1.606, 13.182], [8.877, 9.238, 11.201], [4.641, 3.824, 10.909], [3.006, 9.324, 12.089], [5.263, 8.869, 7.791], [10.115, 2.87, 11.037], [9.442, 0.24, 11.02], [6.665, 4.502, 8.939], [3.756, 7.948, 11.5], [1.81, 2.928, 9.364], [0.81, 10.486, 6.252], [10.277, 1.427, 11.765], [8.231, 9.89, 6.386], [10.347, 7.911, 13.64], [6.678, 7.565, 11.771], [1.823, 4.95, 13.539], [1.346, 0.967, 11.986], [0.596, 0.721, 8.639], [9.522, 2.231, 14.655], [9.696, 3.833, 14.698], [3.448, 6.298, 5.778], [4.139, 8.991, 5.488], [7.266, 9.042, 11.371], [2.824, 0.408, 11.583], [6.924, 4.75, 14.736], [2.056, 1.378, 8.957], [3.024, 6.522, 11.595], [9.359, 8.312, 9.956], [9.873, 6.642, 14.5], [6.654, 6.732, 10.366], [0.213, 1.43, 15.49], [10.094, 4.41, 10.53], [4.057, 1.352, 12.021], [1.498, 8.148, 5.358], [10.365, 4.466, 8.945], [1.695, 5.966, 12.365], [6.758, 9.815, 5.727], [2.825, 8.132, 7.569], [5.869, 3.39, 9.864], [8.307, 6.558, 8.238], [2.994, 7.885, 5.961], [4.078, 8.207, 9.96], [2.839, 0.412, 9.964], [5.622, 3.83, 14.828], [8.932, 0.849, 6.777], [9.372, 8.56, 12.567], [9.318, 9.075, 5.46], [3.603, 5.219, 7.038], [0.397, 2.699, 7.03], [4.455, 2.186, 7.425], [5.073, 0.924, 6.588], [6.52, 2.442, 11.079], [0.603, 5.4, 11.287], [5.297, 2.321, 8.824], [10.45, 8.149, 7.567], [1.056, 3.74, 8.139], [5.144, 7.797, 12.347], [9.045, 8.014, 8.397], [8.076, 9.159, 7.819], [2.074, 5.742, 23.582], [7.491, 7.367, 17.846], [9.07, 5.742, 23.579], [9.031, 8.601, 18.355], [9.047, 7.133, 19.799], [3.85, 6.031, 19.501], [7.312, 6.742, 12.995], [7.246, 0.702, 19.6], [9.063, 2.933, 23.638], [2.068, 0.492, 23.588], [0.321, 1.784, 23.216], [0.324, 0.53, 21.633], [9.075, 3.385, 18.422], [9.076, 9.621, 22.119], [9.074, 0.494, 23.59], [0.32, 3.257, 21.83], [3.822, 7.032, 23.215], [2.115, 1.956, 19.739], [5.519, 7.204, 19.374], [5.571, 8.182, 23.642], [7.277, 6.02, 19.447], [5.567, 0.492, 23.575], [2.061, 8.653, 18.309], [7.329, 0.525, 21.632], [2.072, 4.37, 22.111], [9.013, 4.63, 20.008], [2.11, 4.634, 19.803], [2.115, 4.857, 16.437], [5.594, 3.37, 18.08], [5.557, 10.015, 20.061], [9.067, 4.368, 22.113], [7.308, 5.778, 21.632], [0.308, 6.094, 19.498], [3.838, 0.747, 19.482], [5.485, 2.83, 16.088], [5.564, 4.372, 22.115], [2.074, 2.934, 23.639], [5.908, 10.257, 16.09], [2.072, 8.184, 23.64], [7.263, 9.832, 18.119], [2.079, 9.912, 19.925], [4.099, 4.749, 17.889], [7.326, 8.503, 21.83], [9.057, 1.934, 19.834], [5.567, 5.74, 23.593], [3.508, 7.262, 17.737], [3.81, 0.523, 21.627], [1.885, 9.39, 16.338], [5.572, 9.614, 22.111], [5.564, 2.932, 23.639], [0.096, 4.741, 18.025], [3.823, 8.499, 21.822], [3.596, 2.069, 17.714], [3.816, 1.783, 23.208], [2.02, 3.47, 18.127], [3.819, 3.246, 21.814], [5.57, 4.678, 19.957], [7.321, 7.032, 23.216], [0.324, 8.503, 21.82], [0.326, 5.78, 21.627], [7.314, 3.252, 21.82], [0.367, 0.928, 19.577], [0.324, 7.036, 23.21], [2.073, 9.62, 22.113], [3.826, 5.776, 21.631], [5.603, 8.4, 17.628], [5.548, 1.963, 19.508], [2.088, 7.168, 19.783], [7.317, 1.786, 23.211], [9.077, 8.182, 23.642], [3.451, 10.362, 14.606], [0.321, 2.305, 17.995], [0.198, 10.24, 16.092], [5.9, 6.509, 14.387], [4.501, 5.038, 14.889], [5.375, 2.969, 13.481], [0.436, 9.24, 14.421], [0.698, 5.078, 15.077], [4.175, 0.728, 16.24], [0.303, 7.565, 17.987], [3.936, 9.851, 17.964], [7.506, 1.879, 17.805], [2.421, 8.996, 14.534], [7.473, 0.473, 16.446], [3.546, 6.026, 16.16], [8.107, 1.686, 15.223], [2.936, 7.311, 15.006], [8.507, 5.349, 13.936], [9.053, 9.875, 19.973], [8.954, 9.676, 16.288], [7.326, 4.501, 18.018], [0.279, 10.102, 18.032]]}, "structure_after_r2SCAN": {"cell_angstrom": [10.5, 10.5, 29.0], "elements": "Si Si O O O Si O Si Si O O Si O O Si O O O O O O Si O O Si Si Si Si O O O Si O O O O Si O Si O O O O O Si O O O Si O O Si O Si O O Si O O O Si O Si O O O O O Si O Si O O O O Hf O Hf O Hf O O Hf O Hf Hf O O Hf O O O Hf O Hf O Hf O O O Hf O Hf O Hf Hf O Hf O O O O O O O O O O O O Hf O O O O Hf Hf O O Hf O O O Hf Hf Hf O Hf O O Hf O O O Ti Mg O O O Mg Mg O O O Ti Ti Ti O O Mg O O O O", "tags": "01101100010001111011011010111101100111011111110010010011101000001100010021211111222212222112121221111122111221211121212122121212122221222111221111111111111111111111", "positions_angstrom": [[5.265, 9.789, 6.414], [7.577, 5.754, 9.502], [1.079, 7.605, 12.849], [4.364, 3.748, 6.818], [8.602, 5.131, 10.616], [4.978, 2.826, 12.001], [2.082, 4.79, 7.469], [4.171, 7.804, 8.427], [0.012, 1.104, 7.141], [5.288, 7.624, 16.186], [4.382, 6.175, 8.146], [0.307, 8.926, 6.149], [2.952, 1.602, 7.624], [9.539, 1.726, 13.226], [8.832, 9.311, 11.184], [4.548, 3.939, 10.825], [3.014, 9.468, 12.122], [5.263, 8.869, 7.791], [10.101, 2.943, 11.064], [9.38, 0.329, 11.042], [6.665, 4.502, 8.939], [3.706, 8.077, 11.505], [1.808, 2.929, 9.357], [0.81, 10.486, 6.252], [10.218, 1.507, 11.803], [8.231, 9.89, 6.386], [10.276, 8.075, 13.671], [6.628, 7.636, 11.759], [1.772, 5.115, 13.566], [1.282, 1.032, 12.014], [0.596, 0.721, 8.639], [9.426, 2.422, 14.671], [9.622, 4.02, 14.674], [3.448, 6.298, 5.778], [4.139, 8.991, 5.488], [7.221, 9.097, 11.307], [2.788, 0.541, 11.631], [6.825, 4.984, 14.871], [2.056, 1.378, 8.957], [2.957, 6.669, 11.631], [9.344, 8.364, 9.958], [9.792, 6.814, 14.542], [6.627, 6.746, 10.38], [0.1, 1.653, 15.558], [10.091, 4.472, 10.532], [3.949, 1.563, 12.104], [1.498, 8.148, 5.358], [10.365, 4.466, 8.945], [1.62, 6.112, 12.376], [6.758, 9.815, 5.727], [2.825, 8.132, 7.569], [5.814, 3.43, 9.86], [8.307, 6.558, 8.238], [2.994, 7.885, 5.961], [4.029, 8.256, 9.946], [2.85, 0.49, 10.016], [5.474, 4.125, 14.892], [8.932, 0.849, 6.777], [9.283, 8.692, 12.593], [9.318, 9.075, 5.46], [3.603, 5.219, 7.038], [0.397, 2.699, 7.03], [4.455, 2.186, 7.425], [5.073, 0.924, 6.588], [6.411, 2.572, 11.163], [0.595, 5.48, 11.266], [5.297, 2.321, 8.824], [10.45, 8.149, 7.567], [1.056, 3.74, 8.139], [5.106, 7.919, 12.315], [9.045, 8.014, 8.397], [8.076, 9.159, 7.819], [1.89, 6.269, 23.719], [7.315, 7.805, 17.986], [8.886, 6.269, 23.715], [8.848, 9.045, 18.522], [8.855, 7.611, 19.957], [3.685, 6.492, 19.623], [7.236, 6.872, 13.034], [7.066, 1.178, 19.722], [8.879, 3.46, 23.775], [1.885, 1.018, 23.725], [0.137, 2.31, 23.353], [0.141, 1.057, 21.769], [8.898, 3.85, 18.553], [8.893, 10.148, 22.255], [8.891, 1.02, 23.726], [0.136, 3.783, 21.966], [3.638, 7.559, 23.351], [1.916, 2.434, 19.855], [5.334, 7.686, 19.494], [5.388, 8.709, 23.778], [7.087, 6.477, 19.583], [5.384, 1.018, 23.711], [1.903, 9.099, 18.453], [7.146, 1.052, 21.768], [1.889, 4.896, 22.247], [8.831, 5.121, 20.129], [1.949, 5.115, 19.925], [1.975, 5.212, 16.519], [5.416, 3.797, 18.159], [5.373, 10.521, 20.193], [8.884, 4.894, 22.249], [7.124, 6.305, 21.769], [0.131, 6.565, 19.637], [3.659, 1.214, 19.608], [5.295, 3.118, 16.151], [5.381, 4.899, 22.251], [1.89, 3.461, 23.776], [5.736, 10.634, 16.227], [1.888, 8.711, 23.777], [7.085, 10.272, 18.265], [1.896, 10.402, 20.052], [3.972, 5.213, 17.989], [7.143, 9.029, 21.966], [8.873, 2.422, 19.955], [5.383, 6.267, 23.729], [3.338, 7.69, 17.826], [3.626, 1.05, 21.764], [1.696, 9.646, 16.442], [5.389, 10.14, 22.248], [5.381, 3.459, 23.776], [-0.058, 5.185, 18.18], [3.639, 9.025, 21.958], [3.443, 2.532, 17.863], [3.633, 2.31, 23.345], [1.821, 3.905, 18.28], [3.635, 3.773, 21.95], [5.384, 5.164, 20.092], [7.137, 7.558, 23.353], [0.141, 9.029, 21.956], [0.143, 6.306, 21.764], [7.131, 3.779, 21.956], [0.176, 1.376, 19.68], [0.141, 7.563, 23.347], [1.89, 10.147, 22.249], [3.642, 6.302, 21.767], [5.43, 8.812, 17.712], [5.388, 2.45, 19.62], [1.932, 7.646, 19.916], [7.134, 2.312, 23.347], [8.893, 8.709, 23.778], [3.288, 10.709, 14.748], [0.132, 2.743, 18.091], [0.007, 10.472, 16.172], [5.854, 6.786, 14.528], [4.4, 5.368, 15.022], [5.206, 3.34, 13.493], [0.308, 9.411, 14.485], [0.632, 5.27, 15.072], [4.035, 1.189, 16.339], [0.119, 8.019, 18.154], [3.746, 10.305, 18.085], [7.346, 2.306, 17.882], [2.299, 9.311, 14.678], [7.304, 0.858, 16.568], [3.421, 6.379, 16.286], [7.992, 1.944, 15.25], [2.854, 7.628, 15.061], [8.412, 5.518, 13.989], [8.898, 10.378, 20.097], [8.753, 9.997, 16.412], [7.136, 4.936, 18.155], [0.122, 10.54, 18.115]]}, "run_times": ["melt and quench of 2 cells with the learned potential PET-MAD, 64 runs (164 atoms): 3,174 to 5,339 s each on 4 vCPUs (AMD EPYC, Intel Xeon).", "r²SCAN relaxation, 128 runs (164 atoms): 105 to 850 s each on 16 vCPUs (AMD EPYC, Intel Xeon).", "HSE06 single point, 4 runs (164 atoms): 424 to 1,184 s each on 16 vCPUs (AMD EPYC, Intel Xeon)."]}